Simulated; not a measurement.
{"material": "V₃Ir on InAs(110)", "family": "metallic compounds on III–V and II–VI semiconductors", "design": {"semiconductor": "InAs", "face": "(110)", "contact": "V3Ir"}, "name": "V₃Ir on InAs(110)", "semiconductor": "InAs", "semiconductor_face": "(110)", "contact": "V3Ir", "contact_structure": "relaxed from COD 1523683", "contact_space_group": "Pm-3n", "spin": "none, so any magnetic order is left out", "terminating_element": null, "segregated_element": null, "method": "Periodic cells of alternating semiconductor and contact, each with two interfaces and its own orientation of the contact, which takes the strain. The learned potential PET-MAD chose each cell's endings and arrangement. Our DFT code then relaxed all but the semiconductor's middle in r²SCAN (PAW, 480 eV). A barrier joins r²SCAN's Fermi level to the bulk's HSE06 band edges through the electrostatic potential in that middle, with spin–orbit coupling in the valence edge. It and the interface energy are means of the cell's two interfaces. The interface energy is against the bulk semiconductor and the strained contact, whose strain energy is the learned potential's, at the chemical potentials given, which are in the middle of any range that is left free, and against the pure element for any added atoms. That with no reservoir has each cell at the potentials that favour it least, of those that the two crystals allow. A relaxation has settled once its forces are under 0.12 eV/Å and the next step promises under 0.03 eV, or once they are under 0.35 eV/Å and two steps have gained under 0.03 eV.", "check_against_measurements": {"summary": "This method failed its comparison with measurements on such contacts. Against 47 published barriers of cleanly laid contacts on III–V crystals, nearly all pure metals and two on an antimony-covered face, it was 0.30 eV off (root mean square), and 0.19 eV too low on average. The difference between two contacts on one crystal was 0.22 eV off, which is worse than the 0.17 eV of predicting none, though the difference between two semiconductors under one metal did beat that. These compounds, the ordered alloys and interface energies are unchecked. So these values are this method's, and aren't known to be a real contact's.", "properties": {}}, "notes": ["with one cell, the barrier is that of the arrangement found, and another search could give a different one", "arsenic's chemical potential is against its layers as r²SCAN relaxed them, which lie much further apart than in grey arsenic", "every interface is clean and at 0 K; the search lets the outer 3 to 4 Å of each crystal mix, which for a reactive metal can take up most or all of the contact, as that may be only 11 Å thick", "the search is short and can miss the lowest arrangement, and the barriers have no image lowering or band bending", "the k-mesh is shifted to leave out the zone's centre, so states at a band's very edge aren't sampled; a negative barrier means that the Fermi level lies in the band, and its size is rough", "VASP supplied the band edges' small steps from the k-mesh to the true extrema, and the spin–orbit shift"], "caution": "Some of these results are doubtful; see the notes after them.", "electron_barrier_eV": -0.19, "hole_barrier_eV": 0.44, "hse06_band_gap_eV": 0.25, "interface_energy_J_per_m2": 1.18, "interface_energy_with_no_reservoir_J_per_m2": 1.61, "values_are": "means over the cells", "cells_without_a_result": 0, "barrier_standard_error_eV": 0.24, "barrier_standard_error_is": "from the difference between a cell's two interfaces", "chemical_potentials_against_the_elements_eV": {"In": -0.39, "As": -0.39, "V": -0.38, "Ir": -1.13}, "cells": [{"contact_face": "(110)", "contact_strains_percent": [4.9, 4.9], "area_angstrom2": 105.5, "formula": "As52In50Ir18V67", "electron_barrier_eV": -0.19, "hole_barrier_eV": 0.44, "interface_energy_J_per_m2": 1.18, "rough_electron_barriers_at_the_semiconductors_upper_and_lower_faces_from_the_field_in_its_middle_eV": [0.06, -0.43], "k_mesh": [4, 2, 1], "largest_force_eV_per_angstrom": 0.106, "relaxation_settled": true, "thickest_mixed_layer_angstrom": 0.2, "contact_atoms": 85, "contact_atoms_over_3.6_angstrom_from_the_semiconductors": 49, "structure_from_the_learned_potential": {"lattice_angstrom": [[8.638, 0.0, 0.0], [0.0, 12.216, 0.0], [-1.504, -0.265, 38.425]], "species": ["V", "V", "V", "V", "V", "V", "Ir", "Ir", "Ir", "Ir", "Ir", "Ir", "V", "V", "V", "V", "V", "V", "V", "V", "V", "V", "V", "V", "As", "As", "V", "V", "V", "In", "As", "As", "As", "As", "In", "In", "In", "As", "As", "In", "In", "In", "As", "As", "In", "In", "As", "In", "In", "As", "In", "As", "As", "As", "As", "In", "In", "In", "In", "As", "In", "As", "In", "As", "In", "As", "In", "As", "In", "As", "In", "As", "In", "As", "In", "As", "In", "As", "In", "As", "In", "As", "In", "As", "In", "As", "In", "As", "In", "As", "In", "As", "In", "As", "In", "As", "In", "As", "In", "As", "In", "As", "In", "As", "In", "As", "In", "As", "In", "In", "As", "As", "As", "In", "In", "As", "In", "In", "As", "As", "In", "In", "As", "As", "As", "As", "As", "In", "In", "V", "V", "V", "V", "V", "V", "V", "V", "V", "V", "V", "V", "V", "V", "V", "V", "Ir", "Ir", "Ir", "Ir", "Ir", "Ir", "V", "V", "V", "V", "V", "V", "V", "V", "V", "V", "V", "V", "V", "V", "V", "V", "V", "V", "Ir", "Ir", "Ir", "Ir", "Ir", "Ir", "V", "V", "V", "V", "V", "V", "V", "V", "V", "V", "V", "V"], "cartesian_positions_angstrom": [[2.037, 9.9, -17.682], [7.759, 10.855, -17.695], [7.821, 1.72, -17.651], [4.865, 2.728, -17.619], [4.931, 5.793, -17.611], [1.967, 6.813, -17.63], [2.724, 4.314, -16.84], [4.166, 8.317, -16.854], [5.599, 0.184, -16.871], [7.079, 4.25, -16.789], [1.328, 0.174, -16.84], [8.52, 8.362, -16.842], [6.344, 9.842, -16.078], [6.355, 6.903, -16.042], [3.502, 10.872, -16.036], [0.619, 2.657, -15.966], [0.536, 5.86, -15.955], [3.467, 1.637, -15.939], [7.778, 0.062, -15.424], [6.344, 2.227, -15.374], [2.045, 8.478, -15.297], [0.584, 10.378, -15.286], [3.393, 6.301, -15.228], [4.877, 4.287, -15.13], [2.501, 3.493, -14.483], [7.155, 5.218, -14.408], [5.011, 11.714, -14.458], [7.844, 7.993, -14.291], [1.88, 0.68, -14.283], [4.836, 8.526, -14.092], [8.197, 1.782, -13.798], [7.204, 10.477, -13.77], [2.588, 10.51, -13.735], [1.425, 6.728, -13.728], [4.691, 2.081, -13.183], [0.469, 4.134, -12.641], [4.732, 5.552, -12.553], [6.556, 7.586, -12.007], [2.282, 1.426, -11.778], [4.29, 11.735, -11.759], [8.238, 0.831, -11.193], [0.518, 7.166, -11.203], [4.518, 4.597, -9.949], [0.157, 4.732, -9.838], [6.662, 2.974, -9.849], [6.399, 9.094, -9.769], [8.442, 10.808, -9.74], [2.339, 3.147, -9.694], [1.883, 9.131, -9.686], [4.164, 10.472, -9.534], [4.383, 6.059, -7.634], [2.122, 1.552, -7.588], [6.516, 7.616, -7.582], [6.441, 1.575, -7.582], [2.204, 7.61, -7.534], [8.574, 0.022, -7.512], [4.277, 0.031, -7.52], [0.04, 6.118, -7.504], [2.16, 3.054, -5.399], [0.0, 10.689, -5.399], [2.16, 9.162, -5.399], [0.0, 4.581, -5.399], [6.478, 3.054, -5.399], [4.319, 10.689, -5.399], [6.478, 9.162, -5.399], [4.319, 4.581, -5.399], [4.319, 6.108, -3.239], [2.16, 1.527, -3.239], [4.319, 12.216, -3.239], [2.16, 7.635, -3.239], [0.0, 6.108, -3.239], [6.478, 1.527, -3.239], [0.0, 12.216, -3.239], [6.478, 7.635, -3.239], [6.478, 9.162, -1.08], [4.319, 4.581, -1.08], [6.478, 3.054, -1.08], [4.319, 10.689, -1.08], [2.16, 9.162, -1.08], [0.0, 4.581, -1.08], [2.16, 3.054, -1.08], [0.0, 10.689, -1.08], [0.0, 0.0, 1.08], [6.478, 7.635, 1.08], [0.0, 6.108, 1.08], [6.478, 1.527, 1.08], [4.319, 0.0, 1.08], [2.16, 7.635, 1.08], [4.319, 6.108, 1.08], [2.16, 1.527, 1.08], [2.16, 3.054, 3.239], [0.0, 10.689, 3.239], [2.16, 9.162, 3.239], [0.0, 4.581, 3.239], [6.478, 3.054, 3.239], [4.319, 10.689, 3.239], [6.478, 9.162, 3.239], [4.319, 4.581, 3.239], [4.319, 6.108, 5.399], [2.16, 1.527, 5.399], [4.319, 0.0, 5.399], [2.16, 7.635, 5.399], [0.0, 6.108, 5.399], [6.478, 1.527, 5.399], [0.0, 0.0, 5.399], [6.478, 7.635, 5.399], [6.524, 9.274, 7.455], [8.438, 4.363, 7.481], [2.101, 3.116, 7.506], [2.211, 9.314, 7.525], [4.34, 4.538, 7.561], [0.017, 10.767, 7.578], [4.414, 10.794, 7.635], [6.274, 2.682, 7.775], [0.026, 6.133, 9.327], [2.184, 1.268, 9.349], [4.454, 6.37, 9.421], [4.871, 0.534, 9.514], [2.168, 7.635, 9.601], [6.677, 7.806, 9.641], [8.595, 12.082, 9.906], [2.686, 2.052, 11.73], [5.364, 10.392, 11.949], [8.391, 5.504, 12.005], [1.343, 10.632, 11.99], [7.017, 1.952, 12.041], [4.371, 5.744, 12.048], [7.466, 8.451, 12.224], [2.128, 7.84, 12.279], [7.722, 11.759, 12.582], [4.94, 0.513, 12.658], [5.06, 3.436, 12.78], [1.962, 4.577, 12.794], [3.399, 10.213, 13.492], [4.825, 8.092, 13.545], [6.34, 5.971, 13.586], [0.463, 1.94, 13.612], [7.708, 3.848, 13.631], [1.935, 12.246, 13.691], [3.439, 2.49, 14.282], [0.518, 6.534, 14.256], [0.512, 9.648, 14.248], [6.296, 10.628, 14.279], [3.378, 5.542, 14.322], [6.258, 1.41, 14.366], [6.995, 8.074, 15.044], [1.248, 3.976, 15.122], [2.694, 8.098, 15.045], [4.131, 12.168, 15.11], [8.412, 12.15, 15.133], [5.549, 3.986, 15.18], [1.924, 10.61, 15.897], [7.764, 5.525, 15.922], [4.853, 9.636, 15.889], [4.833, 6.513, 15.926], [1.989, 1.499, 15.964], [7.691, 2.456, 15.995], [7.724, 10.098, 16.698], [1.953, 6.046, 16.713], [4.828, 1.967, 16.772], [0.523, 8.073, 16.683], [3.399, 4.008, 16.75], [6.266, 12.131, 16.751], [0.502, 0.425, 17.548], [3.373, 8.556, 17.46], [6.283, 4.522, 17.576], [3.391, 11.631, 17.518], [6.321, 7.59, 17.48], [0.548, 3.516, 17.585], [1.23, 10.099, 18.327], [4.131, 6.043, 18.358], [7.004, 1.972, 18.383], [5.546, 10.097, 18.32], [8.448, 6.044, 18.358], [2.674, 1.973, 18.383], [7.727, 11.638, 19.163], [1.967, 7.57, 19.184], [4.845, 3.512, 19.226], [7.694, 8.56, 19.137], [1.966, 4.518, 19.197], [4.826, 0.437, 19.182], [4.841, 8.057, 19.944], [7.71, 4.006, 20.026], [1.95, 12.153, 19.973], [6.283, 6.05, 20.006], [0.509, 1.971, 20.025], [3.395, 10.1, 19.94]]}, "structure_relaxed_in_r2scan": {"lattice_angstrom": [[8.638, 0.0, 0.0], [0.0, 12.216, 0.0], [-1.502, -0.272, 38.42]], "species": ["V", "V", "V", "V", "V", "V", "Ir", "Ir", "Ir", "Ir", "Ir", "Ir", "V", "V", "V", "V", "V", "V", "V", "V", "V", "V", "V", "V", "As", "As", "V", "V", "V", "In", "As", "As", "As", "As", "In", "In", "In", "As", "As", "In", "In", "In", "As", "As", "In", "In", "As", "In", "In", "As", "In", "As", "As", "As", "As", "In", "In", "In", "In", "As", "In", "As", "In", "As", "In", "As", "In", "As", "In", "As", "In", "As", "In", "As", "In", "As", "In", "As", "In", "As", "In", "As", "In", "As", "In", "As", "In", "As", "In", "As", "In", "As", "In", "As", "In", "As", "In", "As", "In", "As", "In", "As", "In", "As", "In", "As", "In", "As", "In", "In", "As", "As", "As", "In", "In", "As", "In", "In", "As", "As", "In", "In", "As", "As", "As", "As", "As", "In", "In", "V", "V", "V", "V", "V", "V", "V", "V", "V", "V", "V", "V", "V", "V", "V", "V", "Ir", "Ir", "Ir", "Ir", "Ir", "Ir", "V", "V", "V", "V", "V", "V", "V", "V", "V", "V", "V", "V", "V", "V", "V", "V", "V", "V", "Ir", "Ir", "Ir", "Ir", "Ir", "Ir", "V", "V", "V", "V", "V", "V", "V", "V", "V", "V", "V", "V"], "cartesian_positions_angstrom": [[2.015, 9.884, -17.665], [7.762, 10.875, -17.689], [7.801, 1.721, -17.635], [4.89, 2.726, -17.604], [4.926, 5.787, -17.587], [1.974, 6.811, -17.606], [2.716, 4.299, -16.885], [4.168, 8.348, -16.891], [5.619, 0.171, -16.872], [7.083, 4.261, -16.834], [1.319, 0.195, -16.856], [8.5, 8.36, -16.853], [6.342, 9.842, -16.084], [6.32, 6.905, -16.018], [3.496, 10.898, -16.073], [0.619, 2.673, -15.976], [0.525, 5.847, -15.944], [3.475, 1.615, -15.932], [7.783, 0.061, -15.38], [6.376, 2.23, -15.38], [2.033, 8.493, -15.327], [0.585, 10.412, -15.288], [3.395, 6.324, -15.26], [4.867, 4.303, -15.16], [2.476, 3.58, -14.523], [7.18, 5.152, -14.439], [5.023, 11.799, -14.482], [7.832, 8.017, -14.348], [1.946, 0.671, -14.32], [4.793, 8.539, -14.14], [8.249, 1.803, -13.8], [7.182, 10.47, -13.769], [2.636, 10.488, -13.733], [1.438, 6.774, -13.738], [4.614, 2.116, -13.235], [0.506, 4.143, -12.634], [4.757, 5.575, -12.584], [6.582, 7.584, -12.025], [2.264, 1.395, -11.767], [4.337, 11.792, -11.758], [8.194, 0.868, -11.188], [0.529, 7.131, -11.197], [4.496, 4.624, -9.961], [0.152, 4.735, -9.767], [6.645, 3.005, -9.842], [6.417, 9.093, -9.791], [8.464, 10.801, -9.784], [2.332, 3.14, -9.701], [1.908, 9.124, -9.706], [4.183, 10.472, -9.554], [4.384, 6.062, -7.639], [2.114, 1.543, -7.584], [6.516, 7.629, -7.578], [6.435, 1.574, -7.578], [2.204, 7.62, -7.528], [8.563, 0.001, -7.543], [4.276, 0.024, -7.534], [0.04, 6.124, -7.496], [2.16, 3.054, -5.399], [0.0, 10.689, -5.399], [2.16, 9.162, -5.399], [0.0, 4.581, -5.399], [6.478, 3.054, -5.399], [4.319, 10.689, -5.399], [6.478, 9.162, -5.399], [4.319, 4.581, -5.399], [4.319, 6.108, -3.239], [2.16, 1.527, -3.239], [4.319, 12.216, -3.239], [2.16, 7.635, -3.239], [0.0, 6.108, -3.239], [6.478, 1.527, -3.239], [0.0, 12.216, -3.239], [6.478, 7.635, -3.239], [6.478, 9.162, -1.08], [4.319, 4.581, -1.08], [6.478, 3.054, -1.08], [4.319, 10.689, -1.08], [2.16, 9.162, -1.08], [0.0, 4.581, -1.08], [2.16, 3.054, -1.08], [0.0, 10.689, -1.08], [0.0, 0.0, 1.08], [6.478, 7.635, 1.08], [0.0, 6.108, 1.08], [6.478, 1.527, 1.08], [4.319, 0.0, 1.08], [2.16, 7.635, 1.08], [4.319, 6.108, 1.08], [2.16, 1.527, 1.08], [2.16, 3.054, 3.239], [0.0, 10.689, 3.239], [2.16, 9.162, 3.239], [0.0, 4.581, 3.239], [6.478, 3.054, 3.239], [4.319, 10.689, 3.239], [6.478, 9.162, 3.239], [4.319, 4.581, 3.239], [4.319, 6.108, 5.399], [2.16, 1.527, 5.399], [4.319, 0.0, 5.399], [2.16, 7.635, 5.399], [0.0, 6.108, 5.399], [6.478, 1.527, 5.399], [0.0, 0.0, 5.399], [6.478, 7.635, 5.399], [6.5, 9.271, 7.475], [8.414, 4.37, 7.46], [2.102, 3.166, 7.503], [2.223, 9.315, 7.542], [4.376, 4.531, 7.541], [0.01, 10.75, 7.565], [4.397, 10.826, 7.664], [6.282, 2.61, 7.855], [0.052, 6.142, 9.31], [2.128, 1.309, 9.326], [4.476, 6.354, 9.422], [4.816, 0.539, 9.657], [2.188, 7.638, 9.614], [6.698, 7.802, 9.672], [8.537, 12.136, 9.868], [2.694, 2.005, 11.722], [5.32, 10.36, 11.963], [8.432, 5.495, 11.993], [1.314, 10.646, 11.966], [6.982, 1.92, 12.016], [4.382, 5.777, 12.079], [7.428, 8.455, 12.277], [2.155, 7.84, 12.295], [7.744, 11.78, 12.613], [4.916, 0.496, 12.691], [5.051, 3.423, 12.778], [1.96, 4.512, 12.802], [3.363, 10.238, 13.515], [4.821, 8.103, 13.551], [6.375, 5.948, 13.577], [0.46, 1.917, 13.599], [7.689, 3.818, 13.574], [1.942, 12.25, 13.678], [3.481, 2.506, 14.28], [0.473, 6.564, 14.22], [0.536, 9.629, 14.225], [6.318, 10.599, 14.275], [3.366, 5.538, 14.34], [6.279, 1.425, 14.393], [6.99, 8.059, 15.082], [1.243, 3.999, 15.09], [2.696, 8.094, 15.076], [4.145, 12.152, 15.12], [8.419, 12.136, 15.136], [5.562, 4.006, 15.172], [1.922, 10.615, 15.883], [7.768, 5.513, 15.907], [4.84, 9.639, 15.881], [4.845, 6.514, 15.925], [1.986, 1.487, 15.928], [7.711, 2.478, 15.975], [7.717, 10.092, 16.684], [1.949, 6.038, 16.702], [4.827, 1.968, 16.75], [0.519, 8.081, 16.674], [3.386, 3.996, 16.735], [6.276, 12.128, 16.732], [0.511, 0.435, 17.546], [3.382, 8.567, 17.482], [6.277, 4.519, 17.589], [3.39, 11.634, 17.524], [6.303, 7.571, 17.487], [0.539, 3.499, 17.573], [1.241, 10.098, 18.318], [4.117, 6.037, 18.357], [7.001, 1.961, 18.382], [5.56, 10.095, 18.315], [8.445, 6.044, 18.353], [2.674, 1.972, 18.372], [7.747, 11.629, 19.143], [1.967, 7.565, 19.158], [4.853, 3.496, 19.197], [7.711, 8.572, 19.134], [1.963, 4.511, 19.173], [4.827, 0.434, 19.159], [4.849, 8.054, 19.95], [7.718, 4.01, 20.008], [1.965, 12.153, 19.967], [6.279, 6.065, 20.013], [0.528, 1.955, 20.009], [3.4, 10.106, 19.932]]}}], "notes_on_the_results": {"notes": ["at electron barriers under 0.11 eV the Fermi level is inside r²SCAN's own conduction band, whose electrons may hold the barrier up", "the search could add or remove atoms at the chemical potentials given, as if from a reservoir, and the interface energy includes what that gained; had the two crystals been their only source, with pure elements left over, the same cells would give 1.61 J/m², or less if those elements reacted in turn"]}, "run_times": ["structure search with the learned potential PET-MAD (187 atoms): 1,500 s on 16 vCPUs (AMD EPYC).", "r²SCAN relaxation in our DFT code (187 atoms): 470 s on 60 vCPUs (Intel Xeon).", "r²SCAN single point in our DFT code (187 atoms): 835 s on 60 vCPUs (Intel Xeon)."]}